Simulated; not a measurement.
{"formula": "Bi", "space_group": "R-3m", "property": "sound speeds, the Debye temperature, and rough estimates of the thermal conductivity", "method": {"name": "Christoffel's equation for sound, starting from the crystal as relaxed in r²SCAN+D4", "program": "dft", "run_in": "r²SCAN+D4", "by_quantity": ["Debye temperature, longitudinal speed of sound, transverse speed of sound: r²SCAN+D4, from the elastic constants"], "in_general": "The elastic constants, from strained cells in the ground state's own method, give the speeds and the Debye temperature. Cahill's model gives the conductivity of a glass, and Slack's formula a rough one for the crystal, with no scattering calculated and the anharmonicity guessed from Poisson's ratio. In our test on 51 measured crystals, with r²SCAN's elastic constants, Slack's was typically off by a factor of 2.6, either way. The ground state's own program gives the stresses. Our own scripts fit the elastic constants to them, and apply the published formulas."}, "values": {"longitudinal_sound_speed_of_a_polycrystal_in_km/s": 2.35, "shear_sound_speed_of_a_polycrystal_in_km/s": 1.28, "Debye_mean_of_the_sound_speeds_in_km/s": 1.35, "highest_sound_speed_in_any_direction_in_km/s": 2.93, "lowest_sound_speed_in_any_direction_in_km/s": 0.97, "acoustic_impedance_of_a_polycrystal_in_MRayl": 22.7, "Debye_temperature_from_the_elastic_constants_in_K": 122, "least_lattice_thermal_conductivity_at_300_K_by_Cahill's_model_in_W/(m_K)": 0.25, "lattice_thermal_conductivity_at_300_K_by_Slack's_formula_in_W/(m_K)": null}, "structure": {"cell": {"a": 4.521, "c": 12.18}, "sites": [["Bi", "6c", 0, 0, 0.2328]], "relaxed_in": "r²SCAN+D4", "starting_structure": "a measured one from the Crystallography Open Database"}, "notes_on_the_results": {"notes": ["Sound, from the elastic constants by the DFT code's r²SCAN+D4: in a polycrystal 2.35 km/s lengthwise and 1.28 in shear, from a bulk modulus of 32.2 GPa, a shear modulus of 15.9 GPa and a density of 9.66 g/cm³. Its acoustic impedance is 22.7 MRayl.", "The three waves' speeds in km/s are 2.83, 1.81 and 0.97 along a; 1.77, 1.22 and 1.22 along c. Over all directions they range from 0.97 to 2.93.", "Debye temperature: 122 K, from a mean speed of 1.35 km/s, which is over the single crystal's directions and weights the slowest waves most.", "Cahill's model gives 0.25 W/(m K) at 300 K for the conductivity that its lattice would have as a glass, which is roughly the least that it could have.", "In r²SCAN+D4 it is a metal, whose electrons carry and scatter heat, so Slack's estimate is left out.", "A scan of these strained cells with the program dftd4 found no sharp step in D4."]}, "run_times": {"this_calculation": ["r²SCAN+D4 relaxation in a fixed cell for the elastic constants, 5 runs (2 atoms, 18×18×18 k-mesh): from 9 s (1 step) to 95 s (4 steps) on 16 vCPUs, summing to 5.0 min.", "dftd4, D4 dispersion coefficients under strain (2 atoms): 1 s on 4 vCPUs (Intel Xeon).", "Together these used 79 vCPU-minutes."]}}